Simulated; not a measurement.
{"formula": "Ag2Sn3Se6", "space_group": "C2/m", "property": "optical response and colour of a metal", "method": {"name": "r²SCAN", "program": "dft", "known_error": "In our tests on 21 metals, its reflectance near 633 nm missed the measured one by 4 percentage points in the median, but by 19 to 28 in copper, TiN and AuAl₂, and in an earlier test by 38 in VN."}, "notes": ["The spectrum is that of independent particles, without local fields or spin–orbit coupling. The free electrons' damping isn't calculated, but taken as 0.1 eV. The transitions between bands are smeared by 0.1 eV, and their lifetimes, which would smooth peaks and dips, are left out.", "A reflectance is a flat surface's at normal incidence, and the colour is that of its mirror reflection in daylight. They and ε are means over polarisations. The film is free-standing and has that mean ε, and the sunlight is AM1.5G. The sphere is far smaller than the wavelength, and a value for a range is a mean over photon energy. The dip is the lowest clear local minimum from 390 to 750 nm, and its place is only rough.", "The lowest plasmon is taken as the first energy at which ε₁ rises through zero with an ε₂ under 2, or under 5 if that zero is sharp. The strongest peak of energy loss can lie far higher. Over 8 eV ε₁ often grazes zero, so the plasmon can be many eV wide, and another zero could have counted. Its energy hasn't been tested against measurement."], "values": {"unscreened_plasma_energy_of_free_electrons_eV": 3.56, "least_unscreened_plasma_energy_over_polarisations_eV": 3.14, "polarisation_of_plasmon_and_onset": "in the direction in which the crystal conducts best", "lowest_plasmon_eV": 16.31, "interband_onset_eV": null, "reflectance_percent": {"450 nm": 34, "550 nm": 39, "633 nm": 39, "650 nm": 39}, "permittivity_at_633_nm": {"ε1": 11, "ε2": 11}, "dip_in_reflectance": {"wavelength_nm": 430, "reflectance_percent": 34}, "interband_ε2": {"0.5 eV": 21, "0.75 eV": 7.2, "1 eV": 3.6, "1.25 eV": 3.3, "1.5 eV": 4.1, "2 eV": 12, "3 eV": 8.7, "5 eV": 11}, "colour_CIELAB": {"L*": 68, "a*": 0, "b*": 6, "C*": 6}, "sunlight_absorbed_by_an_opaque_piece_percent": 60, "daylight_through_a_10_nm_film_percent": 36, "width_of_hyperbolic_range_eV": 0.01, "absorption_of_a_small_sphere_in_water_um2_per_um3": {"400 to 700 nm": 11, "700 to 1350 nm": 8.6}, "mean_interband_ε2_from_800_to_2500_nm": 6.5}, "structure": {"cell": {"a": 6.864, "b": 11.894, "c": 6.969, "beta": 109.4}, "sites": [["Ag", "4g", 0, 0.1657, 0], ["Sn", "2c", 0, 0, 0.5], ["Sn", "4h", 0, 0.3328, 0.5], ["Se", "4i", 0.246, 0, 0.2483], ["Se", "8j", 0.2476, 0.1688, 0.7469]], "relaxed_in": "r²SCAN", "starting_structure": "a calculated one from the Alexandria database"}, "ground_state": {"method": "r²SCAN", "program": "dft", "energy_above_hull_meV_per_atom": 6, "magnetic_order": "none"}, "notes_on_the_results": {"notes": ["The free electrons' plasma energy is 3.56 eV (4.0 at 8° from a, 3.5 along b and 3.1 nearly perpendicular to the ab plane). The plasmon is given for light polarised in the direction in which the crystal conducts best. That polarisation's ε₁ first rises through zero at 1.17 eV, but with an ε₂ of 3.8 that is too damped to count as a plasmon. With such a loss a zero counts only if its width is under a fifth of its energy, and this one's width is 0.26 eV, which depends on the assumed damping. The lowest zero that is sharp, or has little loss, is the plasmon at 16.31 eV.", "Up to 8 eV, the mean ε₂ of the transitions between bands has local peaks of 12 at 2.1 eV and 16 at 3.8 eV. For light polarised in the direction in which the crystal conducts best, the ε₂ of the transitions between bands is already over 1 at 0.3 eV, the lowest energy that is looked at, so no onset is given. A clear window, in which it stays under 1 just above the plasmon, is looked for only where the plasmon lies under 5 eV.", "Between 0.5 and 5 eV, a small sphere of it in water absorbs with its most prominent peak at 1.09 eV, where its cross-section for each volume is 17 μm² per μm³ and ε is −3.0 + 4.0i for the polarisation that absorbs most. By 5 eV that cross-section has risen further, to 48. The sphere's plasmon needs ε₁ near −3.5 and a small ε₂.", "From 4.01 eV to 4.54 eV, ε₁ is negative for one polarisation and positive for another, and that is the widest of several such stretches. But to count as hyperbolic it has to be larger in size than ε₂ in both, and no such range is 0.05 eV wide. Within that stretch it comes nearest at 4.36 eV, where ε is −1.2 + 13i along b and 1.4 + 14i along c."]}, "run_times": {"this_property": ["r²SCAN single point with independent-particle optics (11 atoms, 240 k-points, 120-point k-mesh for the optics, 165 bands, k·p interpolation between the k-points): 53 s on 16 vCPUs (AMD EPYC)."]}}